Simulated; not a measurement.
{"formula": "NaSr2AlAs3", "space_group": "C2/m", "property": "relaxed structure and formation energy", "method": {"name": "r²SCAN+rVV10", "program": "dft"}, "notes": ["A learned potential took the relaxation's first steps, and DFT finished it. No distortion of lower symmetry was looked for, except any that an order of spins or orbitals brings, so the crystal may be unstable against one.", "The hull is built from a list of measured and predicted phases of these elements, in the same method. Most of those were relaxed by a learned potential and then loosely by DFT, which in a few left the potential's cell as it was.", "A label such as Na1 counts that element's sites, in the structure's order.", "The formation energy is relative to bcc Na, fcc Sr (ferromagnetic in r²SCAN+rVV10, unlike the real metal; the moments lower that metal by about 8 meV per Sr atom), fcc Al and grey As.", "Our list of phases has no other structure of this formula, so none was compared."], "caution": "Some of these results are doubtful; see the notes after them.", "values": {"formation_energy_eV_per_atom": -1.077, "energy_above_hull_meV_per_atom": 0, "cohesive_energy_eV_per_atom": 3.64, "band_gap_eV": 0.25, "gap_is_direct": true, "least_direct_gap_eV": 0.25, "density_g_per_cm3": 4.16, "volume_Å3_per_atom": 25.65, "magnetic_order": "none", "dimensions_of_bonding": 3, "is_polar": false, "nearest_neighbours_Å": {"Al–As": 2.45, "As–As": 2.48, "Na–As": 2.76, "Sr–As": 3.09}, "neighbours": {"Na1": "6 As (2 at 2.94, 2 at 3.21 and 2 at 3.39 Å) and 2 Al at 3.19 Å [NaAs₆ octahedron, uneven bonds, angles 70 to 106°]", "Na2": "4 As (2 at 2.76, 1 at 3.09 and 1 at 3.52 Å) and 2 Na at 3.44 Å [NaAs₄, with angles of 83, 96, 100 and 157°; 1 more As at 3.94 Å]", "Sr1 and Sr2": "6 As at 3.09 to 3.29 Å [SrAs₆ octahedron, angles 80 to 100°]", "Sr3": "8 As at 3.17 to 3.84 Å, 2 Al at 3.40 and 3.82 Å, 2 Na at 3.82 and 3.90 Å and 1 Sr at 3.85 Å", "Al1": "4 As (1 at 2.45, 2 at 2.49 and 1 at 2.61 Å) and 1 Al at 2.93 Å [AlAs₄ tetrahedron, angles 102 to 112°]", "Al2": "4 As (1 at 2.45, 2 at 2.47 and 1 at 2.53 Å) and 1 Al at 2.93 Å [AlAs₄ tetrahedron, angles 102 to 114°]", "As1": "1 Al at 2.45 Å, 3 Na (2 at 2.94 and 1 at 3.09 Å) and 4 Sr (2 at 3.27 and 2 at 3.29 Å)", "As2": "1 As at 2.48 Å, 1 Al at 2.61 Å (As–As–Al 111°), 6 Sr (2 at 3.20, 2 at 3.53 and 2 at 3.55 Å) and 1 Na at 3.52 Å", "As3": "1 As at 2.51 Å and 6 Sr (2 at 3.17, 2 at 3.20 and 2 at 3.23 Å)", "As4": "2 Al at 2.45 and 2.53 Å (78° apart), 4 Sr (2 at 3.16 and 2 at 3.21 Å) and 2 Na at 3.39 Å", "As5": "2 Al at 2.47 and 2.49 Å (73° apart), 2 Na at 2.76 and 3.21 Å and 4 Sr (3 at 3.09 to 3.36 and 1 at 3.84 Å)"}, "shortest_distances_of_other_pairs_Å": {"Na–Sr": 3.47}, "lowest_mixture_of_other_formulas": [{"formula": "Sr3Al2As4", "space_group": "C2/c", "share_of_atoms": 0.5, "formation_energy_eV_per_atom": -1.171, "structure_is_from": "the Materials Project"}, {"formula": "Na3Sr3AlAs4", "space_group": "P6_3mc", "share_of_atoms": 0.349, "formation_energy_eV_per_atom": -1.047, "structure_is_by_analogy": true}, {"formula": "NaAs", "space_group": "P2_1/c", "share_of_atoms": 0.095, "formation_energy_eV_per_atom": -0.509, "structure_is_from": "the Materials Project"}, {"formula": "Sr3As4", "space_group": "Fdd2", "share_of_atoms": 0.056, "formation_energy_eV_per_atom": -1.163, "structure_is_from": "the Materials Project"}], "energy_above_that_mixture_meV_per_atom": -13}, "structure": {"cell": {"a": 13.752, "b": 9.285, "c": 11.744, "beta": 106.72}, "sites": [["Na", "4g", 0, 0.2008, 0], ["Na", "4i", 0.1448, 0, 0.2336], ["Sr", "4e", 0.25, 0.25, 0], ["Sr", "4f", 0.25, 0.25, 0.5], ["Sr", "8j", 0.0298, 0.2766, 0.6852], ["Al", "4i", 0.1987, 0, 0.7333], ["Al", "4i", 0.4101, 0, 0.883], ["As", "4i", 0.0888, 0, 0.8641], ["As", "4i", 0.0923, 0, 0.5096], ["As", "4i", 0.4059, 0, 0.4846], ["As", "4i", 0.408, 0, 0.0975], ["As", "8j", 0.1824, 0.2918, 0.2279]], "relaxed_in": "r²SCAN+rVV10", "before_relaxation": {"source": "a guess, made by putting other elements into another crystal's structure, and relaxing or resizing it with learned potentials", "space_group": "C2/m", "cell": {"a": 13.857, "b": 9.326, "c": 11.791, "beta": 106.74}, "sites": [["Na", "4g", 0, 0.2027, 0], ["Na", "4i", 0.1447, 0, 0.2347], ["Sr", "4e", 0.25, 0.25, 0], ["Sr", "4f", 0.25, 0.25, 0.5], ["Sr", "8j", 0.0289, 0.2779, 0.6847], ["Al", "4i", 0.1972, 0, 0.7326], ["Al", "4i", 0.4101, 0, 0.8821], ["As", "4i", 0.0875, 0, 0.8632], ["As", "4i", 0.0921, 0, 0.5085], ["As", "4i", 0.4058, 0, 0.4841], ["As", "4i", 0.4081, 0, 0.0961], ["As", "8j", 0.1835, 0.2932, 0.2282]]}}, "notes_on_the_results": {"notes": ["With a gap as narrow as this crystal's, r²SCAN+rVV10 can put the wrong valley lowest, as it does in Ge.", "Through its 6 As, Na1 shares faces with 4 Sr and 2 Al, edges with 4 Na, and corners with 12 Sr and 4 Al. Through its 4 As, Na2 shares faces with 2 Sr, edges with 2 Na and 2 Sr, and corners with 8 Sr and 6 Al. Through its 6 As, Sr1 shares faces with 2 Na and 2 Sr, edges with 2 Sr and 4 Al, and corners with 8 Na, 8 Sr (Sr–As–Sr 139 to 151°) and 2 Al. Through its 6 As, Sr2 shares faces with 4 Sr, edges with 2 Na, 2 Sr and 2 Al, and corners with 2 Na, 10 Sr (Sr–As–Sr 130 to 146°) and 2 Al. Through its 8 As, Sr3 shares faces with 2 Na, 6 Sr and 1 Al, edges with 2 Sr and 1 Al, and corners with 5 Na, 9 Sr and 4 Al. Through its 4 As, Al1 shares faces with 2 Sr, edges with 4 Sr and 1 Al, and corners with 8 Na and 4 Sr. Through its 4 As, Al2 shares faces with 2 Na, edges with 4 Sr and 2 Al, and corners with 2 Na and 8 Sr.", "The relaxed crystal is itself among the listed phases, one built by analogy with a form of NaSr₂AlP₃.", "No moments survive from a start with parallel spins.", "The band gap is direct, at the zone-boundary point k = (1, 0, 0). Here k is in the reciprocal axes of the conventional cell.", "In r²SCAN+rVV10, a gap as narrow as this crystal's is often half the real one, or less."], "on_the_method": {"known_error": "On compounds with a large volume per atom in our tests, it missed measured formation enthalpies by 0.06 eV per atom and volumes by 1.7% on average. Its competing phases and elements may have used any of our builds. Put on one zero, their energies agreed within 0.13 meV per atom in nine of ten, but about one magnetic run in fifty ended in another state."}}, "run_times": {"relaxation_and_ground_state": ["The learned potential PET-MAD, first guess at the structure, which DFT may not use (28 atoms): 12 s on 4 vCPUs (AMD EPYC).", "r²SCAN+rVV10 single point, 2 runs (28 atoms): 26 s (16 k-points, spin-polarised) and 33 s (72 k-points) on 16 vCPUs (Intel Xeon).", "r²SCAN+rVV10 relaxation (28 atoms, 30 k-points, 6 steps): 29 s on 16 vCPUs (Intel Xeon).", "r²SCAN+rVV10 single point with band energies, 2 runs (28 atoms, 30 k-points): 18 s (bands at 13 k-points) and 34 s (bands at 75 k-points) on 16 vCPUs (Intel Xeon).", "Together these used 38 vCPU-minutes."]}}